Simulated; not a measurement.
{"film": "amorphous In–Ga–Zn oxide (In:Ga:Zn = 3:2:1)", "defect": "an oxygen vacancy", "method": "Plane-wave PAW DFT in VASP 6.6.1, with the potentials In_d, Ga_d_GW, Zn, O and H, at 450 eV, in a periodic amorphous cell of about 72 metal atoms, made self-consistent at the one k-point (¼, ¼, ¼). Each run begins with a rough one in PBEsol, which in a charged cell gives a BRMIX warning, as it starts from neutral atoms. Every run is a single point at a structure that r²SCAN relaxed in our DFT code, in a cell that a learned potential had quenched. A defect's structure is a minimum from a search about one site. It needn't be the lowest there, nor its charge the stable one. The cell has one defect for about 100 O, and a uniform background cancels any charge. Its O are matched to the perfect film's by the least movement, which also names any vacant site, and a distance from the defect is from the nearest of that site and its H. The O K edge is the absorption of X-rays by one O's 1s electron, in the dipole approximation, as the mean of three polarisations. The cell is made self-consistent, without spin, with a whole 1s electron or half of one taken from that O and from the cell, in the meta-GGA r²SCAN or LAK. With that density held, the empty levels are found at four special k-points. A line's energy is its level, plus the cost in total energy of the whole hole in the same functional, plus one constant for each method, which puts crystalline ZnO's highest peak at 537.6 eV, the median of seven published spectra, which span 1.1 eV. Lines are Gaussians, 1 eV wide at half height, and there are no vibrations or excitations of a second electron. Everything is for 528 to 548 eV. The edge is where the cross-section first reaches 0.25 Mb, the mean energy is weighted by it, and a peak is a maximum that stands out by 3% of the highest. An initial-state shift is the depth of r²SCAN's 1s level with no hole, less the mean in the perfect cell. For that, the levels of the half of the atoms that lie furthest from the defect are aligned with the perfect cell's. The O is the hydroxyl's, or at a vacancy the one within 4 Å whose level the vacancy changes most, up or down. It's compared with the O at the same site of the perfect film. A film's spectrum would be the mean over all its O. The initial-state shifts aren't corrected for the charged defect's periodic images or background. In, Ga and Zn count as bonded to O within 2.65, 2.35 and 2.5 Å, and to H within 2.45, 2.2 and 2.25, and H to O within 1.3.", "film's_making": "The film is modelled by 8 cubic, periodic and stoichiometric cells of 174 atoms, with no surface and no hydrogen of their own. A learned potential cooled each from a melt, at 10 K/ps from 1,900 to 700 K, at no pressure. r²SCAN relaxed the cells to zero pressure, though a cube keeps a shear stress of about 1 GPa, and aged them: it put a vacancy (neutral, and +2) or a proton at each O, or a hydride beside each metal atom, relaxed, undid that and relaxed again, and kept any form that was over 0.04 eV lower with no O–O or metal–metal bond. A wider search can still find lower ones. A sputtered or ALD film isn't made so, and its structure may differ.", "known_errors": "At three sites in r²SCAN with a whole hole, a 3×3×3 mesh in place of the four k-points changed the cross-section by 1% on average, and moved the edge and peaks by at most 0.1 eV, though a faint peak can come or go. No larger cell was tried, and no second code has repeated a spectrum.", "lab_check": "Six measured peaks of crystalline β-Ga₂O₃, In₂O₃ and Mg(OH)₂ were compared with our nearest ones. On the scale that we had fixed beforehand, from the highest peaks of ZnO and MgO, r²SCAN's with a whole hole were 1.0 eV off on average, or 30% of the peaks' spacing, which misses our bar of 15%. That matched different peaks of MgO, so after seeing the spectra we set the scale here on ZnO alone. On it the miss is 0.5 eV (15%) with a whole hole in either functional, which is no fresh test. Half a hole does as well on the oxides, but gives no separate first peak in the hydroxide. The heights weren't checked, and we found no measured spectrum of a film like these or of a defect.", "series": "O K edges: oxygen vacancies in amorphous In–Ga–Zn oxide (In:Ga:Zn = 3:2:1)", "cell": {"name": "cell 2, site 113", "atoms_with_no_defect": "In36 Ga24 Zn12 O102", "side_Å": 13.08, "film's_density_g/cm³": 6.15}, "charge": "+2", "metals_about_the_vacant_site_in_the_perfect_film": "In2Ga2", "atoms_within_4_Å_of_the_defect_or_described_below,_by_their_numbers_in_this_cell,_xyz_in_Å": "the vacant site: 0.00 0.00 0.00; O 90: 1.56 1.46 0.45; In 19: -2.12 -0.04 -0.67; Ga 48: -0.22 1.92 1.14; O 146: 0.08 -2.23 0.41; Ga 47: 2.05 0.32 -1.04; O 98: -1.91 1.06 1.04; In 2: 1.15 -1.12 1.83; O 107: 1.10 -0.97 -2.05; O 114: 0.02 0.47 2.55; O 165: 2.66 -0.95 0.35; O 136: -1.21 0.83 -2.48; In 14: -0.31 -2.51 -1.58; O 147: 1.35 1.64 -2.30; O 125: -2.57 -1.53 0.95; O 134: -0.80 3.18 -0.21; O 110: -2.21 -1.57 -2.14; Ga 59: 0.61 0.22 -3.42; In 4: -1.96 -0.26 2.88; Ga 53: -1.38 -2.99 1.30; O 104: -0.84 -2.11 2.92; In 27: -0.59 2.81 -2.40; Ga 56: 3.02 1.60 1.56", "about_this_form": ["A wider search in r²SCAN has since found a lower form at this site and charge.", "The film doesn't go back once this defect is undone, so its changes include a lasting rearrangement."], "O": "atom 104", "is": "the most changed O within 4 Å", "neighbours_(and_how_many_O_each_metal_has)": "Ga at 1.92 Å (5 O), In at 2.09 Å (5 O), In at 2.16 Å (6 O), In at 2.47 Å (5 O)", "from_the_defect_Å": 3.69, "in_the_perfect_film": "Ga at 1.85 Å (4 O), In at 2.21 Å (5 O), In at 2.28 Å (6 O), In at 2.32 Å (6 O)", "moved_from_there_Å": 0.17, "initial-state_shift_in_r²SCAN_eV": -0.43, "of_which_the_change_from_the_perfect_film_eV": -0.73, "absorption_in_the_perfect_film": {"cross-section_in_Mb_at_every_0.5_eV_from_528_eV": {"r²SCAN, whole hole": "0.00 0.00 0.00 0.00 0.00 0.00 0.02 0.06 0.15 0.32 0.60 0.93 1.12 1.02 0.85 0.93 1.10 1.09 0.86 0.69 0.69 0.72 0.64 0.56 0.50 0.49 0.48 0.41 0.34 0.32 0.30 0.26 0.25 0.27 0.28 0.28 0.30 0.33 0.33 0.34 0.37", "r²SCAN, half a hole": "0.00 0.00 0.00 0.00 0.00 0.01 0.04 0.10 0.20 0.33 0.52 0.76 0.94 0.95 0.88 0.95 1.24 1.32 1.09 0.99 1.03 0.95 0.81 0.71 0.68 0.68 0.62 0.51 0.46 0.41 0.35 0.32 0.32 0.32 0.31 0.33 0.35 0.35 0.36 0.39 0.40", "LAK, whole hole": "0.00 0.00 0.00 0.00 0.00 0.00 0.02 0.06 0.15 0.33 0.60 0.92 1.09 0.99 0.85 0.96 1.11 1.06 0.80 0.63 0.64 0.67 0.61 0.54 0.49 0.48 0.47 0.41 0.34 0.32 0.29 0.26 0.25 0.26 0.27 0.27 0.30 0.32 0.33 0.34 0.37"}, "peaks_in_eV_(and_Mb)": {"r²SCAN, whole hole": "534.0 (1.12), 536.2 (1.13), 538.4 (0.72)", "r²SCAN, half a hole": "534.3 (0.97), 536.3 (1.34)", "LAK, whole hole": "534.0 (1.09), 536.1 (1.12), 538.4 (0.67)"}, "edge_eV": {"r²SCAN, whole hole": 532.32, "r²SCAN, half a hole": 532.21, "LAK, whole hole": 532.31}, "mean_energy_eV": {"r²SCAN, whole hole": 538.28, "r²SCAN, half a hole": 538.56, "LAK, whole hole": 538.27}}, "absorption_with_the_defect": {"cross-section_in_Mb_at_every_0.5_eV_from_528_eV": {"r²SCAN, whole hole": "0.00 0.00 0.00 0.00 0.00 0.02 0.05 0.14 0.30 0.47 0.61 0.63 0.52 0.51 0.71 0.89 0.98 0.95 0.88 0.92 1.04 0.99 0.81 0.69 0.63 0.58 0.47 0.42 0.42 0.36 0.30 0.31 0.32 0.29 0.28 0.34 0.39 0.39 0.37 0.34 0.32", "r²SCAN, half a hole": "0.00 0.00 0.00 0.01 0.02 0.05 0.11 0.21 0.34 0.50 0.57 0.50 0.45 0.52 0.69 0.85 0.90 0.89 1.00 1.19 1.24 1.13 1.01 0.95 0.92 0.80 0.65 0.61 0.57 0.46 0.41 0.41 0.35 0.33 0.38 0.42 0.44 0.43 0.41 0.38 0.37", "LAK, whole hole": "0.00 0.00 0.00 0.00 0.00 0.02 0.06 0.15 0.30 0.46 0.58 0.60 0.51 0.53 0.74 0.91 0.96 0.91 0.83 0.86 0.99 0.95 0.78 0.67 0.61 0.55 0.45 0.41 0.41 0.36 0.30 0.31 0.32 0.29 0.29 0.35 0.39 0.38 0.36 0.33 0.31"}, "peaks_in_eV_(and_Mb)": {"r²SCAN, whole hole": "533.3 (0.64), 536.1 (0.99), 538.1 (1.05), 543.9 (0.32), 546.2 (0.39)", "r²SCAN, half a hole": "532.9 (0.57), 537.8 (1.25), 546.1 (0.44)", "LAK, whole hole": "533.3 (0.61), 536.0 (0.96), 538.1 (1.00), 546.1 (0.39)"}, "edge_eV": {"r²SCAN, whole hole": 531.86, "r²SCAN, half a hole": 531.68, "LAK, whole hole": 531.85}, "mean_energy_eV": {"r²SCAN, whole hole": 538.69, "r²SCAN, half a hole": 538.99, "LAK, whole hole": 538.7}}, "change_from_the_perfect_film_eV": {"edge": {"r²SCAN, whole hole": -0.47, "r²SCAN, half a hole": -0.53, "LAK, whole hole": -0.47}, "mean energy": {"r²SCAN, whole hole": 0.41, "r²SCAN, half a hole": 0.43, "LAK, whole hole": 0.43}}, "run_times": ["r²SCAN ground state, with core levels and field gradients, in VASP, 2 runs (173 to 174 atoms): 671 to 739 s each on 16 vCPUs (Intel Xeon).", "r²SCAN single point with a core hole, and its absorption at that density, in VASP, 2 runs (173 to 174 atoms): 3,105 to 3,161 s each on 16 vCPUs (AMD EPYC).", "r²SCAN single point with half a core hole, and its absorption at that density, in VASP, 2 runs (173 to 174 atoms): 2,359 to 2,632 s each on 16 vCPUs (AMD EPYC, Intel Xeon).", "LAK single point with a core hole, and its absorption at that density, in VASP, 2 runs (173 to 174 atoms): 2,649 to 2,886 s each on 16 vCPUs (AMD EPYC).", "LAK ground state, with core levels and field gradients, in VASP, 2 runs (173 to 174 atoms): 692 to 831 s each on 16 vCPUs (AMD EPYC, Intel Xeon)."]}